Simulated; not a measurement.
{"formula": "Zr3TiMn8", "space_group": "P1", "property": "relaxed structure and formation energy", "method": {"name": "r²SCAN", "program": "dft", "known_error": "On magnetic metals in our tests, it missed measured formation enthalpies by 0.08 eV per atom and volumes by 2% on average. Its competing phases and elements may have used any of our builds. Put on one zero, their energies agreed within 0.13 meV per atom in nine of ten, but about one magnetic run in fifty ended in another state."}, "notes": ["A learned potential took the relaxation's first steps, and DFT finished it. No distortion of lower symmetry was looked for, except any that an order of spins or orbitals brings, so the crystal may be unstable against one.", "The hull is built from a list of measured and predicted phases of these elements, in the same method. Most of those were relaxed by a learned potential and then loosely by DFT, which in a few left the potential's cell as it was.", "In our tests the cohesive energies of 22 transition metals missed by 0.4 eV per atom on average, and a compound carries its elements' errors in proportion.", "The states at the Fermi level are averaged over about 0.1 eV.", "A label such as Zr1 counts that element's sites, in the structure's order.", "A non-collinear magnetic order, of which none was calculated, may be lower.", "r²SCAN can give a metal moments that are too large, or that the real one lacks, and can choose the wrong order.", "r²SCAN's large moments on Mn made several metals' volumes over 5% too large in our tests."], "caution": "Some of these results are doubtful; see the notes after them.", "structure": {"cell": {"a": 5.143, "b": 5.15, "c": 8.856, "alpha": 88.88, "beta": 73.25, "gamma": 60.11}, "sites": [["Zr", "1a", 0, 0, 0], ["Zr", "1a", 0.0294, 0.5021, 0.5092], ["Zr", "1a", 0.2719, 0.3958, 0.1308], ["Ti", "1a", 0.2316, 0.8965, 0.6288], ["Mn", "1a", 0.1286, 0.4387, 0.8164], ["Mn", "1a", 0.1409, 0.9588, 0.3196], ["Mn", "1a", 0.6199, 0.4603, 0.8123], ["Mn", "1a", 0.6208, 0.9493, 0.8141], ["Mn", "1a", 0.6339, 0.699, 0.0676], ["Mn", "1a", 0.6347, 0.1976, 0.5688], ["Mn", "1a", 0.6463, 0.4492, 0.3207], ["Mn", "1a", 0.6475, 0.9367, 0.3227]], "relaxed_in": "r²SCAN", "before_relaxation": {"source": "a calculated one from the Alexandria database", "space_group": "R3m", "cell": {"a": 4.919, "c": 24.151}, "sites": [["Zr", "3a", 0, 0, 0], ["Zr", "3a", 0, 0, 0.1263], ["Zr", "3a", 0, 0, 0.5032], ["Ti", "3a", 0, 0, 0.6266], ["Mn", "3a", 0, 0, 0.3136], ["Mn", "3a", 0, 0, 0.814], ["Mn", "9b", 0.1663, 0.8337, 0.8987], ["Mn", "9b", 0.1678, 0.8322, 0.3958]]}}, "values": {"formation_energy_eV_per_atom": -0.132, "energy_above_hull_meV_per_atom": 25, "cohesive_energy_eV_per_atom": 4.1, "band_gap_eV": 0.0, "states_at_fermi_level_per_eV_per_atom": 0.8, "unenhanced_sommerfeld_coefficient_mJ_per_K2_per_mol_of_atoms": 1.9, "density_g_per_cm3": 6.56, "volume_Å3_per_atom": 16.05, "magnetic_order": "antiferromagnetic", "kind_of_order_is_decided_in_this_method": true, "net_moment_μB_per_formula_unit": 0.0, "dimensions_of_bonding": 3, "is_polar": true, "nearest_neighbours_Å": {"Mn–Mn": 2.5, "Ti–Mn": 2.88, "Zr–Mn": 2.89}, "neighbours": {"Zr1": "12 Mn at 2.92 to 3.13 Å, 3 Zr (1 at 3.07, 1 at 3.08 and 1 at 3.36 Å) and 1 Ti at 3.11 Å", "Zr2": "12 Mn at 2.89 to 3.07 Å, 3 Ti (2 at 3.03 and 1 at 3.37 Å) and 1 Zr at 3.17 Å", "Zr3": "12 Mn at 2.91 to 3.10 Å and 4 Zr at 3.07 to 3.36 Å", "Ti": "12 Mn at 2.88 to 3.09 Å and 4 Zr (2 at 3.03, 1 at 3.11 and 1 at 3.37 Å)", "Mn1, Mn3 and Mn4": "6 Mn at 2.50 to 2.63 Å, 4 Zr at 2.89 to 3.10 Å and 2 Ti at 2.97 to 3.04 Å [icosahedron]", "Mn2, Mn7 and Mn8": "6 Mn at 2.51 to 2.64 Å, 1 Ti at 2.89 to 3.05 Å and 5 Zr at 2.99 to 3.13 Å [icosahedron]", "Mn5": "6 Mn at 2.56 to 2.63 Å and 6 Zr at 2.91 to 3.09 Å [icosahedron]", "Mn6": "6 Mn at 2.50 to 2.60 Å, 3 Ti (1 at 2.88 and 2 at 3.09 Å) and 3 Zr (1 at 2.91, 1 at 3.06 and 1 at 3.07 Å) [icosahedron]"}, "lowest_mixture_of_other_formulas": [{"formula": "ZrMn2", "space_group": "P6_3/mmc", "share_of_atoms": 0.5, "formation_energy_eV_per_atom": -0.171, "structure_is_from": "the Materials Project"}, {"formula": "ZrTiMn4", "space_group": "C2/m", "share_of_atoms": 0.5, "formation_energy_eV_per_atom": -0.143, "structure_is_from": "the Materials Project"}], "energy_above_that_mixture_meV_per_atom": 25}, "notes_on_the_results": {"notes": ["The crystal's relaxation began in space group R3m with 12 atoms in the primitive cell, and didn't keep that symmetry.", "The formation energy is relative to ω-Zr (lower in r²SCAN than its usual form), ω-Ti (lower in r²SCAN than its usual form) and antiferromagnetic δ-Mn (lower in r²SCAN than its usual form).", "Another structure of this formula, one from the Materials Project in space group P3m1, lies 23 meV per atom below the crystal. That structure has a formation energy of −0.155 eV per atom and 16.1 Å³ per atom, and is listed with 12 atoms in its primitive cell. On its own mesh of k-points, that structure's gap is zero in r²SCAN.", "Against the structure on which the magnetic orders were first compared, the lowest one's relaxation strains the crystal by up to 1.4% and shifts atoms by up to 0.13 Å."]}, "run_times": {"relaxation_and_ground_state": ["The learned potential PET-OMat, first guess at the structure, which DFT may not use (12 atoms): 11 s on 4 vCPUs (AMD EPYC).", "r²SCAN single point, 3 runs (12 atoms, spin-polarised): from 90 s (256 k-points, light settings) to 1.8 min (64 k-points) on 4 vCPUs (Intel Xeon), summing to 4.8 min.", "r²SCAN relaxation, 15 runs (spin-polarised): from 19 s (12 atoms, 196 k-points, 4 steps) to 2.9 min (24 atoms, 120 k-points, 8 steps) on 16 vCPUs, summing to 13 min.", "r²SCAN single point, 24 runs (12 atoms, 256 k-points, light settings): from 18 s to 42 s (spin-polarised) on 4 vCPUs, summing to 14 min.", "r²SCAN single point, 69 runs (spin-polarised): from 14 s to 2.0 min (both of those: 24 atoms, 128 k-points, light settings) on 16 vCPUs, summing to 36 min.", "r²SCAN single point with band energies, 2 runs (24 atoms, 250 k-points, spin-polarised): 4.0 min (bands at 171 k-points) and 4.3 min (bands at 172 k-points) on 16 vCPUs.", "Together these used 17 vCPU-hours."]}}